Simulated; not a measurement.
{"formula": "Ba6ZnIn5", "space_group": "Cmmm", "property": "plasma frequency and Fermi velocity", "method": {"name": "r²SCAN", "program": "The DFT code and BoltzTraP2 26.3.1", "known_error": "In our tests on 28 metals, its plasma frequencies missed the measured ones by 13% in the median and were mostly too high, most of all in the magnets Fe and FeSn, at 1.7 and 2.6 times the measured."}, "notes": ["BoltzTraP2 interpolated the bands from 4048 irreducible k-points. The sums over the Fermi surface are at 300 K, without spin–orbit coupling. The plasma frequency is Drude's, unscreened. All electrons are taken to have one mean free path λ, which isn't calculated. Correlations that make electrons heavier are left out."], "structure": {"cell": {"a": 5.979, "b": 17.969, "c": 8.511}, "sites": [["Ba", "4k", 0, 0, 0.2444], ["Ba", "8n", 0, 0.3364, 0.2487], ["Zn", "2b", 0.5, 0, 0], ["In", "2c", 0.5, 0, 0.5], ["In", "4i", 0, 0.1723, 0], ["In", "4j", 0, 0.1676, 0.5]], "relaxed_in": "r²SCAN", "starting_structure": "a calculated one from the Alexandria database"}, "values": {"plasma_frequency_eV": 3.43, "rms_fermi_velocity_1e5_m_per_s": 4.82, "resistivity_times_mean_free_path_1e-16_ohm_m2": 22.9, "lowest_plasma_frequency_eV": 3.27, "highest_plasma_frequency_eV": 3.55, "resistivity_times_mean_free_path_along_best_axis_1e-16_ohm_m2": 20.7, "resistivity_times_mean_free_path_along_worst_axis_1e-16_ohm_m2": 24.2}, "ground_state": {"method": "r²SCAN", "program": "dft", "energy_above_hull_meV_per_atom": 59, "magnetic_order": "none"}, "notes_on_the_results": {"notes": ["The plasma frequency is 3.55 eV along a, 3.47 along b and 3.27 along c, with a root mean square of 3.43. On their own k-mesh, these sums have 0.74 states per eV and atom at the Fermi level.", "The resistivity times λ is 20.7 × 10⁻¹⁶ Ω m² along a, 24.0 along c and 24.2 along b, with a harmonic mean of 22.9."]}, "run_times": {"this_property": ["r²SCAN single point with band energies, 12 runs (12 atoms, 120 k-points): from 11 s (bands at 37 k-points) to 2.0 min (bands at 2,024 k-points) on 16 vCPUs (AMD EPYC), summing to 11 min.", "BoltzTraP2, band interpolation and Boltzmann transport, 5 runs (12 atoms): from 2 s (9 bands, 99 irreducible k-points) to 11 s (9 bands, 1,463 irreducible k-points) on 4 vCPUs (AMD EPYC), summing to 27 s.", "BoltzTraP2, band interpolation and Boltzmann transport (12 atoms, 9 bands, 4,048 irreducible k-points): 62 s on 32 vCPUs (AMD EPYC).", "Together these used 3.4 vCPU-hours."]}}